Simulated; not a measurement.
{"material": "amorphous Er₀.₅Mg₀.₅O₀.₉₁N₀.₂₃ on monolayer WSe₂", "family": "amorphous insulators on monolayer channels", "design": {"channel": "WSe2", "host": "Er", "guest": "Mg", "share": 0.5, "nitrogen": 0.2}, "what": "one cell of amorphous Er₀.₅Mg₀.₅O₀.₉₁N₀.₂₃", "formula": "Er26Mg26N12O47", "method": "Quenched from the melt with the learned potential PET-MAD, which also gave the vibrations, and relaxed with its cell in r²SCAN (our DFT code). The gap with vibrations is from one snapshot, so its difference from the gap at rest is noisy. A gap is at Γ. It passes over one filled level for every 20 anions, and up to as many empty ones that are spread over fewer than ten atoms. The optical permittivity is from r²SCAN in VASP.", "check_against_measurements": {"summary": "This method failed its check, against 20 barriers for holes by photoemission on MoS₂ and WS₂ of one or more layers. A change of insulator was 1.31 eV off (root mean square), where 0.5 was allowed and predicting no change gives 1.28. The values were 1.0 eV off, and the worst, one each of TiO₂ and ZnO, 2.5 eV. Three changes of channel on silica were 0.95 eV off, against 0.57. Six conduction edges by internal photoemission were from 0.4 eV too low to 1.4 eV too high. These figures are from before hydrogen was tethered to the anions in the melt. The channel's gap, which the barrier for electrons subtracts, is unchecked, as are the density, the permittivity and the bonds.", "properties": {}}, "known_limit": "Where our DFT code holds a lanthanide's 4f shell in the core, it uses pslibrary's PAW files with an added f projector. That projector was set by agreement with VASP, so a repeat in VASP isn't wholly independent.", "caveats": ["The learned potential treated Er as Y. DFT has Er with its 4f shell in the core, so the edges leave out any 4f levels.", "By our own rule, a cell is partly crystallised if its cations' strongest Bragg peak is over half a perfect crystal's. Glassy ones have 0.15 to 0.4 of it, and some lie between.", "The hybrid's gaps of these glasses can miss those of real films by about 2 eV either way. Silica's is 9.9 eV against a measured 8.9 (Afanas'ev and Stesmans, 2000)."], "quench_ps": 13.8, "partly_crystallised": false, "density_g_cm3": 6.504, "optical_permittivity_zz": 3.996, "gap_ev": {"r2scan": 2.618, "hse06": 3.384, "dielectric_dependent_pbe0": 4.103, "dielectric_dependent_pbe0_with_vibrations": 4.037}, "cations": {"Er": {"anions_around": 5.692, "median_bond_angstrom": 2.257}, "Mg": {"anions_around": 4.269, "median_bond_angstrom": 2.04}}, "largest_force_left_ev_angstrom": 0.051, "structure_from_learned_potential": {"lattice_angstrom": [[11.578, 0.0, 0.0], [0.0, 11.578, 0.0], [0.0, 0.0, 11.578]], "sites_fractional": [["Er", 0.8132, 0.2202, 0.9101], ["O", 0.9149, 0.3474, 0.7659], ["N", 0.231, 0.0089, 0.3995], ["Mg", 0.474, 0.3861, 0.5302], ["Mg", 0.9831, 0.6512, 0.7407], ["Mg", 0.2147, 0.3493, 0.546], ["Mg", 0.7487, 0.8807, 0.2992], ["N", 0.9615, 0.0818, 0.8143], ["O", 0.7523, 0.3827, 0.0032], ["O", 0.073, 0.7834, 0.8067], ["Mg", 0.8072, 0.9924, 0.7815], ["N", 0.5215, 0.2054, 0.5195], ["Er", 0.0472, 0.4198, 0.0798], ["O", 0.4328, 0.0763, 0.9874], ["Er", 0.5894, 0.038, 0.6181], ["O", 0.1153, 0.4429, 0.4557], ["O", 0.7139, 0.5151, 0.2201], ["O", 0.874, 0.2803, 0.5106], ["Mg", 0.3624, 0.0409, 0.8285], ["Mg", 0.1698, 0.7858, 0.6695], ["Mg", 0.2868, 0.2959, 0.769], ["O", 0.2187, 0.1113, 0.1049], ["O", 0.9919, 0.0445, 0.2543], ["O", 0.4296, 0.103, 0.2426], ["O", 0.0554, 0.7857, 0.3192], ["O", 0.8771, 0.5367, 0.4558], ["Er", 0.9567, 0.3939, 0.3617], ["Mg", 0.8179, 0.4966, 0.8722], ["Er", 0.5567, 0.2839, 0.7477], ["O", 0.0974, 0.3234, 0.243], ["Mg", 0.9344, 0.6669, 0.3503], ["N", 0.7873, 0.7515, 0.3989], ["Mg", 0.8836, 0.1085, 0.384], ["Mg", 0.1372, 0.599, 0.5239], ["Er", 0.3009, 0.9339, 0.0548], ["Er", 0.111, 0.1603, 0.9462], ["Mg", 0.6058, 0.4736, 0.9404], ["Er", 0.52, 0.4591, 0.2147], ["Er", 0.4576, 0.7867, 0.6453], ["O", 0.3876, 0.1691, 0.7303], ["N", 0.5998, 0.2871, 0.2586], ["O", 0.296, 0.6911, 0.6227], ["N", 0.6487, 0.4353, 0.538], ["Er", 0.2421, 0.4315, 0.3038], ["O", 0.4867, 0.945, 0.7602], ["Mg", 0.2808, 0.5535, 0.7201], ["Er", 0.5175, 0.7499, 0.1447], ["Er", 0.5875, 0.9957, 0.9149], ["O", 0.5224, 0.6344, 0.2952], ["O", 0.1099, 0.5399, 0.6954], ["O", 0.4492, 0.9397, 0.5284], ["Er", 0.3283, 0.4495, 0.9935], ["Er", 0.2068, 0.711, 0.2335], ["O", 0.0365, 0.7424, 0.5666], ["Er", 0.3983, 0.9486, 0.3464], ["O", 0.97, 0.2456, 0.0358], ["N", 0.7543, 0.0928, 0.0548], ["Er", 0.6852, 0.2699, 0.4332], ["N", 0.1826, 0.34, 0.9104], ["O", 0.963, 0.5372, 0.2213], ["O", 0.2133, 0.0014, 0.8899], ["O", 0.9612, 0.0445, 0.5168], ["Mg", 0.4453, 0.6787, 0.9092], ["Er", 0.8321, 0.6202, 0.1035], ["O", 0.7281, 0.0479, 0.3548], ["Mg", 0.7095, 0.725, 0.8328], ["O", 0.1652, 0.2283, 0.6489], ["Mg", 0.0105, 0.8821, 0.1865], ["O", 0.3442, 0.4121, 0.6459], ["Er", 0.297, 0.0987, 0.5641], ["Er", 0.6812, 0.5935, 0.4035], ["N", 0.8096, 0.6336, 0.7055], ["Mg", 0.4404, 0.24, 0.3499], ["Mg", 0.7436, 0.3491, 0.1707], ["O", 0.2739, 0.2534, 0.4131], ["O", 0.3602, 0.3497, 0.1577], ["Er", 0.1281, 0.6797, 0.9538], ["O", 0.4486, 0.8287, 0.9817], ["Er", 0.9809, 0.1832, 0.648], ["Er", 0.166, 0.1438, 0.2797], ["O", 0.717, 0.6146, 0.9594], ["Er", 0.0821, 0.9148, 0.465], ["N", 0.981, 0.552, 0.9419], ["Er", 0.6268, 0.0985, 0.2022], ["O", 0.1791, 0.9509, 0.6399], ["O", 0.5479, 0.6787, 0.7784], ["O", 0.4652, 0.3707, 0.8897], ["O", 0.4196, 0.4409, 0.3814], ["Mg", 0.0852, 0.9555, 0.7913], ["O", 0.2501, 0.6133, 0.3862], ["O", 0.6755, 0.4359, 0.7814], ["Mg", 0.7768, 0.9157, 0.0558], ["O", 0.6352, 0.8973, 0.1705], ["O", 0.7393, 0.8789, 0.8965], ["O", 0.8482, 0.2555, 0.2753], ["N", 0.3572, 0.823, 0.2126], ["Mg", 0.3755, 0.1877, 0.1005], ["O", 0.2004, 0.5469, 0.122], ["N", 0.6708, 0.1323, 0.7881], ["Er", 0.8352, 0.7808, 0.5758], ["O", 0.5387, 0.6576, 0.5352], ["O", 0.8641, 0.8078, 0.1477], ["Er", 0.825, 0.4447, 0.619], ["O", 0.1357, 0.8203, 0.082], ["Mg", 0.8967, 0.1473, 0.1506], ["O", 0.7359, 0.9204, 0.6445], ["Mg", 0.619, 0.5669, 0.6698], ["O", 0.4873, 0.5676, 0.0441], ["Mg", 0.4141, 0.6146, 0.425], ["Mg", 0.0582, 0.4274, 0.8155], ["O", 0.2928, 0.6103, 0.8801]]}, "structure_after_r2scan": {"lattice_angstrom": [[11.513, -0.273, 0.042], [-0.273, 11.256, -0.153], [0.042, -0.153, 11.634]], "sites_fractional": [["Er", 0.8104, 0.2128, 0.9183], ["O", 0.9161, 0.3418, 0.7658], ["N", 0.2284, 0.0167, 0.4021], ["Mg", 0.4646, 0.3803, 0.5268], ["Mg", 0.9963, 0.6525, 0.7001], ["Mg", 0.1749, 0.3875, 0.5871], ["Mg", 0.7475, 0.8759, 0.2993], ["N", 0.948, 0.0734, 0.8189], ["O", 0.7489, 0.3777, 0.0055], ["O", 0.0832, 0.7755, 0.7951], ["Mg", 0.7819, 0.9912, 0.7771], ["N", 0.4973, 0.1853, 0.4939], ["Er", 0.051, 0.4231, 0.0929], ["O", 0.4199, 0.083, 0.9697], ["Er", 0.555, 0.0411, 0.6153], ["O", 0.1191, 0.4604, 0.454], ["O", 0.7208, 0.5189, 0.2213], ["O", 0.876, 0.2618, 0.5093], ["Mg", 0.3401, 0.0403, 0.8115], ["Mg", 0.1968, 0.8047, 0.6702], ["Mg", 0.3178, 0.3076, 0.7843], ["O", 0.2116, 0.1119, 0.1029], ["O", 0.9889, 0.0482, 0.2668], ["O", 0.4239, 0.0981, 0.2236], ["O", 0.0584, 0.788, 0.3222], ["O", 0.865, 0.5186, 0.4558], ["Er", 0.9612, 0.3886, 0.3655], ["Mg", 0.8303, 0.4894, 0.884], ["Er", 0.5719, 0.2917, 0.7421], ["O", 0.0987, 0.3217, 0.2472], ["Mg", 0.9447, 0.6608, 0.3728], ["N", 0.7971, 0.7529, 0.4048], ["Mg", 0.8805, 0.1039, 0.3996], ["Mg", 0.1744, 0.6192, 0.5139], ["Er", 0.2993, 0.9398, 0.0561], ["Er", 0.1086, 0.1579, 0.9497], ["Mg", 0.6113, 0.4813, 0.9402], ["Er", 0.5287, 0.4643, 0.2135], ["Er", 0.4914, 0.7786, 0.6411], ["O", 0.3919, 0.1697, 0.7159], ["N", 0.5997, 0.289, 0.2602], ["O", 0.3107, 0.6941, 0.6225], ["N", 0.6427, 0.4034, 0.5623], ["Er", 0.2491, 0.4321, 0.3118], ["O", 0.4611, 0.9376, 0.7538], ["Mg", 0.2902, 0.5603, 0.7253], ["Er", 0.5077, 0.7551, 0.1485], ["Er", 0.5651, 0.9881, 0.9053], ["O", 0.5416, 0.6459, 0.2933], ["O", 0.1191, 0.5234, 0.6934], ["O", 0.4702, 0.9036, 0.5073], ["Er", 0.3292, 0.456, 0.0005], ["Er", 0.2017, 0.7109, 0.2299], ["O", 0.0603, 0.739, 0.5583], ["Er", 0.3942, 0.9571, 0.3496], ["O", 0.9706, 0.2446, 0.0378], ["N", 0.7498, 0.0963, 0.0616], ["Er", 0.6765, 0.2537, 0.4295], ["N", 0.1915, 0.3345, 0.9107], ["O", 0.9698, 0.537, 0.2305], ["O", 0.2002, 0.9943, 0.8932], ["O", 0.9319, 0.0067, 0.5328], ["Mg", 0.4512, 0.6836, 0.9097], ["Er", 0.8399, 0.6227, 0.1127], ["O", 0.7215, 0.0523, 0.3575], ["Mg", 0.723, 0.7188, 0.8316], ["O", 0.1419, 0.23, 0.6343], ["Mg", 0.0092, 0.8823, 0.193], ["O", 0.3391, 0.4133, 0.6452], ["Er", 0.2854, 0.1379, 0.5502], ["Er", 0.6912, 0.5893, 0.4068], ["N", 0.8174, 0.6433, 0.6882], ["Mg", 0.4365, 0.2432, 0.3324], ["Mg", 0.7452, 0.3483, 0.1724], ["O", 0.2724, 0.2626, 0.4005], ["O", 0.3671, 0.3541, 0.1564], ["Er", 0.127, 0.6844, 0.9452], ["O", 0.4514, 0.8374, 0.9843], ["Er", 0.9667, 0.173, 0.6563], ["Er", 0.1655, 0.1446, 0.2773], ["O", 0.7355, 0.6177, 0.9632], ["Er", 0.0835, 0.9156, 0.471], ["N", 0.9895, 0.5439, 0.9555], ["Er", 0.623, 0.094, 0.2029], ["O", 0.1751, 0.969, 0.6424], ["O", 0.556, 0.6685, 0.7829], ["O", 0.4615, 0.378, 0.8768], ["O", 0.4321, 0.4467, 0.3774], ["Mg", 0.0721, 0.9514, 0.7896], ["O", 0.2698, 0.6244, 0.3754], ["O", 0.6899, 0.4397, 0.7881], ["Mg", 0.7652, 0.9153, 0.0536], ["O", 0.6326, 0.8958, 0.1771], ["O", 0.722, 0.8803, 0.8955], ["O", 0.8448, 0.2603, 0.2768], ["N", 0.351, 0.8304, 0.2107], ["Mg", 0.3733, 0.192, 0.0909], ["O", 0.2086, 0.5422, 0.1263], ["N", 0.6657, 0.132, 0.7841], ["Er", 0.8288, 0.8137, 0.5747], ["O", 0.5538, 0.6353, 0.536], ["O", 0.8573, 0.8159, 0.1493], ["Er", 0.823, 0.4338, 0.6228], ["O", 0.1314, 0.8175, 0.0828], ["Mg", 0.8967, 0.1488, 0.1587], ["O", 0.687, 0.9011, 0.6473], ["Mg", 0.6282, 0.5585, 0.6717], ["O", 0.4927, 0.5724, 0.0444], ["Mg", 0.4314, 0.6246, 0.418], ["Mg", 0.0623, 0.4226, 0.8262], ["O", 0.2941, 0.6134, 0.8863]]}, "run_times": ["r²SCAN and HSE06 on the channel in our DFT code, 2 runs (3 to 12 atoms): 24 to 45 s each on 16 vCPUs (AMD EPYC, Intel Xeon).", "melt, quench and vibrations of the glass with PET-MAD, 6 runs (111 atoms): 1,550 to 1,617 s each on 4 vCPUs (AMD EPYC).", "r²SCAN relaxation of the glass in our DFT code, 6 runs (111 atoms): 179 to 303 s each on 16 vCPUs (AMD EPYC, Intel Xeon).", "levels of the glass in our DFT code, once with HSE06 and twice with dielectric-dependent PBE0, 6 runs (111 atoms): 250 to 359 s each on 16 vCPUs (AMD EPYC).", "melt and quench of the film with PET-MAD, 16 runs (144 atoms): 1,059 to 2,500 s each on 4 vCPUs (AMD EPYC, Intel Xeon).", "relaxation of the sheet on the film with PET-MAD and D3, 16 runs (180 atoms): 201 to 595 s each on 4 vCPUs (AMD EPYC, Intel Xeon).", "r²SCAN+rVV10 relaxation of the stack in our DFT code, 16 runs (180 atoms): 109 to 325 s each on 16 vCPUs (AMD EPYC, Intel Xeon)."]}